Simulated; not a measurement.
{"film": "amorphous In₂O₃", "defect": "none", "method": "Plane-wave PAW DFT in VASP 6.6.1, with the potentials In_d, Ga_d_GW, Zn, O and H, at 450 eV, in a periodic amorphous cell of about 72 metal atoms, made self-consistent at the one k-point (¼, ¼, ¼). Each run begins with a rough one in PBEsol, which in a charged cell gives a BRMIX warning, as it starts from neutral atoms. Every run is a single point at a structure that r²SCAN relaxed in our DFT code, in a cell that a learned potential had quenched. The O K edge is the absorption of X-rays by one O's 1s electron, in the dipole approximation, as the mean of three polarisations. The cell is made self-consistent, without spin, with a whole 1s electron or half of one taken from that O and from the cell, in the meta-GGA r²SCAN or LAK. With that density held, the empty levels are found at four special k-points. A line's energy is its level, plus the cost in total energy of the whole hole in the same functional, plus one constant for each method, which puts crystalline ZnO's highest peak at 537.6 eV, the median of seven published spectra, which span 1.1 eV. Lines are Gaussians, 1 eV wide at half height, and there are no vibrations or excitations of a second electron. Everything is for 528 to 548 eV. The edge is where the cross-section first reaches 0.25 Mb, the mean energy is weighted by it, and a peak is a maximum that stands out by 3% of the highest. An initial-state shift is the depth of r²SCAN's 1s level with no hole, less the mean in the perfect cell. The O were drawn at random. In, Ga and Zn count as bonded to O within 2.65, 2.35 and 2.5 Å, and to H within 2.45, 2.2 and 2.25, and H to O within 1.3.", "film's_making": "The film is modelled by 7 cubic, periodic and stoichiometric cells of 180 atoms, with no surface and no hydrogen of their own. A learned potential cooled each from a melt, at 30 K/ps from 1,900 to 700 K, at no pressure. Most compositions were cooled more slowly, but those like this one then tend to crystallise. 5 more of this film's cells were dropped for beginning to crystallise. r²SCAN relaxed the cells to zero pressure, though a cube keeps a shear stress of about 1 GPa, and aged them: it put a vacancy (neutral, and +2) or a proton at each O, or a hydride beside each metal atom, relaxed, undid that and relaxed again, and kept any form that was over 0.04 eV lower with no O–O or metal–metal bond. A wider search can still find lower ones. A sputtered or ALD film isn't made so, and its structure may differ.", "known_errors": "At three sites in r²SCAN with a whole hole, a 3×3×3 mesh in place of the four k-points changed the cross-section by 1% on average, and moved the edge and peaks by at most 0.1 eV, though a faint peak can come or go. No larger cell was tried, and no second code has repeated a spectrum.", "lab_check": "Six measured peaks of crystalline β-Ga₂O₃, In₂O₃ and Mg(OH)₂ were compared with our nearest ones. On the scale that we had fixed beforehand, from the highest peaks of ZnO and MgO, r²SCAN's with a whole hole were 1.0 eV off on average, or 30% of the peaks' spacing, which misses our bar of 15%. That matched different peaks of MgO, so after seeing the spectra we set the scale here on ZnO alone. On it the miss is 0.5 eV (15%) with a whole hole in either functional, which is no fresh test. Half a hole does as well on the oxides, but gives no separate first peak in the hydroxide. The heights weren't checked, and we found no measured spectrum of a film like these or of a defect.", "series": "O K edges: perfect cells of amorphous In₂O₃", "cell": {"name": "cell 7", "atoms": "In72 O108", "side_Å": 13.59, "film's_density_g/cm³": 6.77}, "atoms": [{"O": "atom 153", "neighbours_(and_how_many_O_each_metal_has)": "In at 2.13 Å (6 O), In at 2.19 Å (6 O), In at 2.25 Å (6 O), In at 2.28 Å (6 O)", "initial-state_shift_in_r²SCAN_eV": -0.27, "cross-section_in_Mb_at_every_0.5_eV_from_528_eV": {"r²SCAN, whole hole": "0.00 0.00 0.00 0.01 0.02 0.06 0.14 0.27 0.43 0.66 0.90 0.93 0.73 0.57 0.54 0.53 0.53 0.66 0.83 1.03 1.15 0.98 0.79 0.69 0.60 0.53 0.50 0.46 0.37 0.32 0.31 0.28 0.24 0.23 0.23 0.25 0.27 0.29 0.29 0.28 0.27"}, "peaks_in_eV_(and_Mb)": {"r²SCAN, whole hole": "533.3 (0.95), 537.9 (1.15)", "r²SCAN, half a hole": "533.4 (0.98), 537.8 (1.29)", "LAK, whole hole": "533.3 (0.91), 537.9 (1.09)"}, "edge_eV": {"r²SCAN, whole hole": 531.43, "r²SCAN, half a hole": 531.23, "LAK, whole hole": 531.43}, "mean_energy_eV": {"r²SCAN, whole hole": 538.12, "r²SCAN, half a hole": 538.32, "LAK, whole hole": 538.13}}, {"O": "atom 172", "neighbours_(and_how_many_O_each_metal_has)": "In at 2.12 Å (5 O), In at 2.14 Å (6 O), In at 2.22 Å (5 O), In at 2.28 Å (6 O)", "initial-state_shift_in_r²SCAN_eV": 0.55, "cross-section_in_Mb_at_every_0.5_eV_from_528_eV": {"r²SCAN, whole hole": "0.00 0.00 0.00 0.00 0.00 0.01 0.05 0.15 0.36 0.74 1.19 1.35 1.08 0.71 0.54 0.48 0.50 0.52 0.52 0.56 0.57 0.65 0.77 0.80 0.80 0.72 0.60 0.49 0.41 0.37 0.32 0.29 0.26 0.23 0.24 0.27 0.30 0.32 0.31 0.30 0.31"}, "peaks_in_eV_(and_Mb)": {"r²SCAN, whole hole": "533.4 (1.36), 539.7 (0.81)", "r²SCAN, half a hole": "533.5 (1.41), 539.7 (1.01), 546.1 (0.37)", "LAK, whole hole": "533.4 (1.30), 539.6 (0.77)"}, "edge_eV": {"r²SCAN, whole hole": 531.78, "r²SCAN, half a hole": 531.64, "LAK, whole hole": 531.74}, "mean_energy_eV": {"r²SCAN, whole hole": 538.17, "r²SCAN, half a hole": 538.32, "LAK, whole hole": 538.18}}, {"O": "atom 103", "neighbours_(and_how_many_O_each_metal_has)": "In at 2.09 Å (6 O), In at 2.16 Å (5 O), In at 2.19 Å (5 O), In at 2.26 Å (6 O)", "initial-state_shift_in_r²SCAN_eV": 0.24, "cross-section_in_Mb_at_every_0.5_eV_from_528_eV": {"r²SCAN, whole hole": "0.00 0.00 0.00 0.00 0.00 0.02 0.08 0.19 0.38 0.70 1.03 1.15 1.01 0.71 0.50 0.44 0.44 0.46 0.56 0.74 0.78 0.71 0.66 0.65 0.67 0.67 0.62 0.59 0.57 0.54 0.48 0.40 0.33 0.31 0.32 0.31 0.31 0.31 0.31 0.30 0.30"}, "peaks_in_eV_(and_Mb)": {"r²SCAN, whole hole": "533.4 (1.15), 537.8 (0.79)", "r²SCAN, half a hole": "533.5 (1.26), 537.8 (0.87), 540.1 (0.83)", "LAK, whole hole": "533.4 (1.06), 537.8 (0.72)"}, "edge_eV": {"r²SCAN, whole hole": 531.68, "r²SCAN, half a hole": 531.54, "LAK, whole hole": 531.59}, "mean_energy_eV": {"r²SCAN, whole hole": 538.49, "r²SCAN, half a hole": 538.66, "LAK, whole hole": 538.49}}, {"O": "atom 139", "neighbours_(and_how_many_O_each_metal_has)": "In at 2.08 Å (4 O), In at 2.11 Å (5 O), In at 2.17 Å (6 O)", "initial-state_shift_in_r²SCAN_eV": -0.25, "cross-section_in_Mb_at_every_0.5_eV_from_528_eV": {"r²SCAN, whole hole": "0.00 0.00 0.00 0.01 0.03 0.09 0.24 0.50 0.69 0.77 0.82 0.79 0.69 0.65 0.62 0.59 0.60 0.70 0.81 0.85 0.83 0.71 0.59 0.53 0.44 0.39 0.40 0.39 0.33 0.28 0.27 0.25 0.22 0.22 0.23 0.27 0.30 0.32 0.30 0.30 0.35"}, "peaks_in_eV_(and_Mb)": {"r²SCAN, whole hole": "533.1 (0.83), 537.6 (0.85), 546.4 (0.32)", "r²SCAN, half a hole": "533.2 (0.91), 537.7 (1.10)", "LAK, whole hole": "533.2 (0.83), 537.5 (0.79), 546.3 (0.32)"}, "edge_eV": {"r²SCAN, whole hole": 531.03, "r²SCAN, half a hole": 530.88, "LAK, whole hole": 530.96}, "mean_energy_eV": {"r²SCAN, whole hole": 537.81, "r²SCAN, half a hole": 537.92, "LAK, whole hole": 537.76}}, {"O": "atom 123", "neighbours_(and_how_many_O_each_metal_has)": "In at 2.00 Å (5 O), In at 2.08 Å (6 O), In at 2.11 Å (5 O)", "initial-state_shift_in_r²SCAN_eV": -0.72, "cross-section_in_Mb_at_every_0.5_eV_from_528_eV": {"r²SCAN, whole hole": "0.00 0.00 0.00 0.01 0.03 0.07 0.14 0.29 0.51 0.69 0.73 0.64 0.55 0.51 0.55 0.74 0.91 0.98 0.89 0.73 0.66 0.63 0.55 0.47 0.45 0.50 0.59 0.61 0.53 0.42 0.36 0.32 0.32 0.33 0.33 0.33 0.33 0.32 0.31 0.32 0.35"}, "peaks_in_eV_(and_Mb)": {"r²SCAN, whole hole": "532.8 (0.74), 536.5 (0.98), 541.3 (0.62)", "r²SCAN, half a hole": "532.9 (0.80), 536.6 (1.09), 541.3 (0.78)", "LAK, whole hole": "532.8 (0.70), 536.4 (0.92), 541.4 (0.58)"}, "edge_eV": {"r²SCAN, whole hole": 531.4, "r²SCAN, half a hole": 531.39, "LAK, whole hole": 531.37}, "mean_energy_eV": {"r²SCAN, whole hole": 538.46, "r²SCAN, half a hole": 538.66, "LAK, whole hole": 538.46}}, {"O": "atom 112", "neighbours_(and_how_many_O_each_metal_has)": "In at 2.09 Å (5 O), In at 2.15 Å (5 O), In at 2.19 Å (5 O), In at 2.31 Å (6 O)", "initial-state_shift_in_r²SCAN_eV": 0.08, "cross-section_in_Mb_at_every_0.5_eV_from_528_eV": {"r²SCAN, whole hole": "0.00 0.00 0.00 0.00 0.01 0.03 0.12 0.33 0.66 1.02 1.12 0.92 0.68 0.50 0.42 0.43 0.44 0.39 0.37 0.41 0.53 0.66 0.74 0.82 0.84 0.80 0.69 0.58 0.50 0.46 0.41 0.35 0.33 0.34 0.37 0.38 0.37 0.37 0.38 0.40 0.41"}, "peaks_in_eV_(and_Mb)": {"r²SCAN, whole hole": "532.9 (1.13), 539.8 (0.84)", "r²SCAN, half a hole": "533.0 (1.19), 540.2 (1.00)", "LAK, whole hole": "532.8 (1.07), 539.7 (0.79)"}, "edge_eV": {"r²SCAN, whole hole": 531.34, "r²SCAN, half a hole": 531.2, "LAK, whole hole": 531.23}, "mean_energy_eV": {"r²SCAN, whole hole": 538.65, "r²SCAN, half a hole": 538.71, "LAK, whole hole": 538.63}}, {"O": "atom 115", "neighbours_(and_how_many_O_each_metal_has)": "In at 2.09 Å (5 O), In at 2.18 Å (6 O), In at 2.22 Å (6 O), In at 2.27 Å (6 O)", "initial-state_shift_in_r²SCAN_eV": -0.05, "cross-section_in_Mb_at_every_0.5_eV_from_528_eV": {"r²SCAN, whole hole": "0.00 0.00 0.00 0.00 0.01 0.03 0.07 0.17 0.35 0.66 1.04 1.17 1.02 0.78 0.54 0.50 0.62 0.78 0.84 0.79 0.80 0.87 0.80 0.62 0.50 0.46 0.43 0.39 0.33 0.31 0.31 0.29 0.29 0.27 0.24 0.22 0.22 0.23 0.24 0.25 0.26"}, "peaks_in_eV_(and_Mb)": {"r²SCAN, whole hole": "533.4 (1.17), 536.9 (0.84), 538.5 (0.87)", "r²SCAN, half a hole": "533.7 (1.22), 538.5 (1.10)", "LAK, whole hole": "533.4 (1.12), 536.9 (0.80), 538.5 (0.82)"}, "edge_eV": {"r²SCAN, whole hole": 531.75, "r²SCAN, half a hole": 531.73, "LAK, whole hole": 531.73}, "mean_energy_eV": {"r²SCAN, whole hole": 537.88, "r²SCAN, half a hole": 538.09, "LAK, whole hole": 537.86}}, {"O": "atom 144", "neighbours_(and_how_many_O_each_metal_has)": "In at 2.09 Å (4 O), In at 2.22 Å (6 O), In at 2.24 Å (6 O), In at 2.45 Å (6 O)", "initial-state_shift_in_r²SCAN_eV": 0.22, "cross-section_in_Mb_at_every_0.5_eV_from_528_eV": {"r²SCAN, whole hole": "0.00 0.00 0.00 0.00 0.02 0.06 0.15 0.31 0.53 0.80 1.03 1.17 1.13 0.93 0.73 0.59 0.53 0.50 0.52 0.56 0.57 0.58 0.54 0.52 0.52 0.52 0.48 0.43 0.42 0.39 0.33 0.29 0.27 0.25 0.26 0.29 0.32 0.32 0.32 0.33 0.34"}, "peaks_in_eV_(and_Mb)": {"r²SCAN, whole hole": "533.6 (1.18), 538.4 (0.58)", "r²SCAN, half a hole": "534.0 (1.32), 538.1 (0.77)", "LAK, whole hole": "533.7 (1.18), 538.5 (0.55)"}, "edge_eV": {"r²SCAN, whole hole": 531.32, "r²SCAN, half a hole": 531.26, "LAK, whole hole": 531.27}, "mean_energy_eV": {"r²SCAN, whole hole": 537.89, "r²SCAN, half a hole": 537.97, "LAK, whole hole": 537.88}}], "mean_spectrum_of_those_atoms": {"cross-section_in_Mb_at_every_0.5_eV_from_528_eV": {"r²SCAN, whole hole": "0.00 0.00 0.00 0.00 0.01 0.05 0.12 0.28 0.49 0.75 0.98 1.01 0.86 0.67 0.55 0.54 0.57 0.62 0.67 0.71 0.74 0.72 0.68 0.64 0.60 0.57 0.54 0.49 0.43 0.39 0.35 0.31 0.28 0.27 0.28 0.29 0.30 0.31 0.31 0.31 0.33", "r²SCAN, half a hole": "0.00 0.00 0.00 0.01 0.04 0.09 0.17 0.30 0.49 0.75 0.99 1.09 0.98 0.78 0.66 0.62 0.64 0.70 0.77 0.85 0.89 0.88 0.84 0.81 0.78 0.74 0.70 0.63 0.56 0.49 0.43 0.37 0.34 0.33 0.33 0.34 0.35 0.34 0.34 0.34 0.36", "LAK, whole hole": "0.00 0.00 0.00 0.00 0.02 0.05 0.14 0.30 0.50 0.75 0.95 0.98 0.85 0.67 0.56 0.54 0.56 0.60 0.63 0.66 0.69 0.68 0.65 0.61 0.58 0.55 0.53 0.48 0.43 0.39 0.35 0.31 0.28 0.27 0.28 0.29 0.30 0.31 0.30 0.31 0.32"}, "peaks_in_eV_(and_Mb)": {"r²SCAN, whole hole": "533.3 (1.03), 538.1 (0.74)", "r²SCAN, half a hole": "533.5 (1.09), 538.1 (0.89)", "LAK, whole hole": "533.3 (0.99), 538.1 (0.69)"}, "edge_eV": {"r²SCAN, whole hole": 531.43, "r²SCAN, half a hole": 531.32, "LAK, whole hole": 531.37}, "mean_energy_eV": {"r²SCAN, whole hole": 538.19, "r²SCAN, half a hole": 538.33, "LAK, whole hole": 538.18}}, "run_times": ["r²SCAN ground state, with core levels and field gradients, in VASP (180 atoms): 506 s on 16 vCPUs (Intel Xeon).", "r²SCAN single point with a core hole, and its absorption at that density, in VASP, 8 runs (180 atoms): 1,777 to 2,784 s each on 16 vCPUs (AMD EPYC, Intel Xeon).", "r²SCAN single point with half a core hole, and its absorption at that density, in VASP, 8 runs (180 atoms): 2,297 to 5,211 s each on 16 vCPUs (AMD EPYC, Intel Xeon).", "LAK single point with a core hole, and its absorption at that density, in VASP, 8 runs (180 atoms): 2,282 to 3,175 s each on 16 vCPUs (AMD EPYC, Intel Xeon).", "LAK ground state, with core levels and field gradients, in VASP (180 atoms): 981 s on 16 vCPUs (AMD EPYC)."]}